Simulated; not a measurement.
{"formula": "MnNi9Ge2", "space_group": "P4/mmm", "property": "optical response and colour of a metal", "method": {"name": "r²SCAN", "program": "dft", "known_error": "In our tests on 21 metals, its reflectance near 633 nm missed the measured one by 4 percentage points in the median, but by 19 to 28 in copper, TiN and AuAl₂, and in an earlier test by 38 in VN."}, "notes": ["The spectrum is that of independent particles, without local fields or spin–orbit coupling. The free electrons' damping isn't calculated, but taken as 0.1 eV. The transitions between bands are smeared by 0.1 eV, and their lifetimes, which would smooth peaks and dips, are left out.", "A reflectance is a flat surface's at normal incidence, and the colour is that of its mirror reflection in daylight. They and ε are means over polarisations. The film is free-standing and has that mean ε, and the sunlight is AM1.5G. The sphere is far smaller than the wavelength, and a value for a range is a mean over photon energy.", "These are the figures of the magnetic order that is given, and can change much with that order. The plasma energy and colour can be far off if the moments are false.", "The lowest plasmon is taken as the first energy at which ε₁ rises through zero with an ε₂ under 2, or under 5 if that zero is sharp. The strongest peak of energy loss can lie far higher. Over 8 eV ε₁ often grazes zero, so the plasmon can be many eV wide, and another zero could have counted. Its energy hasn't been tested against measurement.", "The remaining notes are on the crystal's structure and ground state.", "r²SCAN can give a metal moments that are too large, or that the real one lacks, and can choose the wrong order."], "caution": "The crystal's structure or ground state is in some doubt; see the notes after the results.", "structure": {"cell": {"a": 3.543, "c": 10.612}, "sites": [["Mn", "1a", 0, 0, 0], ["Ni", "1c", 0.5, 0.5, 0], ["Ni", "2e", 0, 0.5, 0.5], ["Ni", "2h", 0.5, 0.5, 0.3353], ["Ni", "4i", 0, 0.5, 0.1676], ["Ge", "2g", 0, 0, 0.3317]], "relaxed_in": "r²SCAN", "starting_structure": "a calculated one from the Alexandria database"}, "values": {"unscreened_plasma_energy_of_free_electrons_eV": 3.15, "least_unscreened_plasma_energy_over_polarisations_eV": 3.05, "polarisation_of_plasmon_and_onset": "none, as they are those of the mean ε", "lowest_plasmon_eV": 17.29, "interband_onset_eV": null, "reflectance_percent": {"450 nm": 58, "550 nm": 64, "633 nm": 66, "650 nm": 67}, "permittivity_at_633_nm": {"ε1": -10, "ε2": 27}, "interband_ε2": {"0.5 eV": 98, "0.75 eV": 63, "1 eV": 59, "1.25 eV": 42, "1.5 eV": 40, "2 eV": 25, "3 eV": 13, "5 eV": 7.7}, "plasmonic_quality_−ε1/ε2_at_633_nm": 0.39, "colour_CIELAB": {"L*": 84, "a*": -1, "b*": 5, "C*": 5}, "sunlight_absorbed_by_an_opaque_piece_percent": 35, "daylight_through_a_10_nm_film_percent": 19, "width_of_hyperbolic_range_eV": 0.0, "absorption_of_a_small_sphere_in_water_um2_per_um3": {"400 to 700 nm": 15, "700 to 1350 nm": 3.4}, "mean_interband_ε2_from_800_to_2500_nm": 58}, "ground_state": {"method": "r²SCAN", "program": "dft", "energy_above_hull_meV_per_atom": 14, "magnetic_order": "ferromagnetic", "kind_of_order_is_decided_in_this_method": false}, "notes_on_the_results": {"notes": ["The free electrons' plasma energy is 3.15 eV (3.2 across c and 3.1 along c). The mean ε₁ first rises through zero at 0.37 eV, but with an ε₂ of 107 that is too damped to count as a plasmon. The lowest zero that is sharp, or has little loss, is the plasmon at 17.29 eV.", "The mean ε₂ of the transitions between bands is already over 1 at 0.3 eV, the lowest energy that is looked at, so no onset is given. A clear window, in which it stays under 1 just above the plasmon, is looked for only where the plasmon lies under 5 eV.", "At 633 nm, depending on the polarisation, it reflects 65% across c and 68% along c, a contrast of 2 points by the unrounded values.", "The absorption of a small sphere of it in water has no strong, clear peak between 0.5 and 5 eV, but rises to 60 μm² per μm³ by 5 eV. The sphere's plasmon needs ε₁ near −3.5 and a small ε₂.", "From 5.16 eV to 5.48 eV, ε₁ is negative for one polarisation and positive for another, and that is the widest of several such stretches. But to count as hyperbolic it has to be larger in size than ε₂ in both, and no such range is 0.05 eV wide. Within that stretch it comes nearest at 5.36 eV, where ε is 0.38 + 7.7i across c and −1.7 + 7.7i along c.", "The remaining notes are on the crystal's structure and ground state.", "The magnetic order is undecided, since the lowest states are too close to rank with confidence."]}, "run_times": {"this_property": ["r²SCAN single point with independent-particle optics (12 atoms, 784 k-points, 196-point k-mesh for the optics, 204 bands, k·p interpolation between the k-points, spin-polarised): 69 s on 16 vCPUs (AMD EPYC)."]}}